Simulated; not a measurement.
{"series": "Core levels of the products of the adsorption of Cl2 on hydroxylated crystalline oxides", "what_changes": "the oxide", "about": "These values are gathered from the members' own records, and the series may have further members that aren't given here. A pair of members is compared in the methods that have both. The methods disagree on it if two put it in opposite orders, each by more than any stated margin, and it's otherwise too close to tell if one is within that margin. Signs are counted likewise. A percentage is null where the mean size is within the margin. Agreement between methods doesn't show that they're right.", "quantities": [{"quantity": "Cl 2p3/2 binding energy from the clean face's vacuum level, in eV", "methods_and_checks": ["Plane-wave PAW DFT in VASP 6.6.1, as the difference of total energies with and without a core hole, corrected on a surface for the hole's periodic images. Each functional takes the same structure, which r²SCAN+rVV10 in our DFT code relaxed, mostly from a learned potential's proposal. Each element's binding energies are tied to one measured line, so the functionals' agreement on their size shows little, and it's their changes between members that test them. The runs have a frozen core, and on our test molecules r²SCAN's 2p shifts of Al, Si, P and S were on average 6 to 7% larger than all-electron PySCF's, by up to 0.6 eV, and some metals' were off by as large a share or more. A small shift whose initial- and final-state parts nearly cancel can be off by a larger one. A member with unlike atoms of an element gives the sort that its note names. Unless the quantity names an element, that atom can be of another element from one member to the next, as the one that binds comes first. Outside metals each face has its own zero, its vacuum level, so a change of binding energy between faces includes that of their potentials, and spectra wouldn't show it as it stands. Members can differ in their site and coverage, and their own records have the known errors."], "members": [{"member": "hydroxylated wurtzite ZnO(0001), with 5.6 bridging OH per nm²", "note": "2p3/2 of Cl, bonded to 2 Zn of the surface; its own record has a doubt; its sort is unchecked against measurements", "r²SCAN": 201.45, "HSE06": 201.39, "PBEsol": 201.54}, {"member": "hydroxylated monoclinic ZrO₂(-111), with 4.5 bridging OH per nm²", "note": "2p3/2 of Cl, bonded to Zr of the surface; its sort is unchecked against measurements", "r²SCAN": 202.6, "HSE06": 202.58, "PBEsol": 202.69}, {"member": "hydroxylated hexagonal La₂O₃(0001), with 10.0 OH per nm²", "note": "2p3/2 of Cl, bonded to 3 La of the surface; its own record has a doubt; its sort is unchecked against measurements. Its energy was slow to settle, as La₂O₃'s is without a hole too.", "r²SCAN": 202.07, "HSE06": 202.08, "PBEsol": 202.08}], "agreement": {"margin": 0.1, "all methods": {"on_each_member's_sign": {"agree": 3, "disagree": 0}, "on_each_pair's_order": {"agree": 3, "disagree": 0}}, "HSE06 against r²SCAN": {"on_each_member's_sign": {"agree": 3, "disagree": 0}, "on_each_pair's_order": {"agree": 3, "disagree": 0}, "mean_difference": -0.0233, "mean_absolute_difference_as_percent_of_the_mean_size": 0.0, "mean_absolute_difference_in_changes_between_members_as_percent_of_their_mean_size": 6.1}, "PBEsol against r²SCAN": {"on_each_member's_sign": {"agree": 3, "disagree": 0}, "on_each_pair's_order": {"agree": 3, "disagree": 0}, "mean_difference": 0.0633, "mean_absolute_difference_as_percent_of_the_mean_size": 0.0, "mean_absolute_difference_in_changes_between_members_as_percent_of_their_mean_size": 7.0}}}, {"quantity": "shift from free Cl2's Cl bonded to Cl, in eV", "methods_and_checks": ["Plane-wave PAW DFT in VASP 6.6.1, as the difference of total energies with and without a core hole, corrected on a surface for the hole's periodic images. Each functional takes the same structure, which r²SCAN+rVV10 in our DFT code relaxed, mostly from a learned potential's proposal. Each element's binding energies are tied to one measured line, so the functionals' agreement on their size shows little, and it's their changes between members that test them. The runs have a frozen core, and on our test molecules r²SCAN's 2p shifts of Al, Si, P and S were on average 6 to 7% larger than all-electron PySCF's, by up to 0.6 eV, and some metals' were off by as large a share or more. A small shift whose initial- and final-state parts nearly cancel can be off by a larger one. A member with unlike atoms of an element gives the sort that its note names. Unless the quantity names an element, that atom can be of another element from one member to the next, as the one that binds comes first. Outside metals each face has its own zero, its vacuum level, so a change of binding energy between faces includes that of their potentials, and spectra wouldn't show it as it stands. Members can differ in their site and coverage, and their own records have the known errors."], "members": [{"member": "hydroxylated wurtzite ZnO(0001), with 5.6 bridging OH per nm²", "note": "2p3/2 of Cl, bonded to 2 Zn of the surface; counted from free Cl2's Cl bonded to Cl; its own record has a doubt; its sort is unchecked against measurements", "r²SCAN": -6.47, "HSE06": -6.51, "PBEsol": -6.36}, {"member": "hydroxylated monoclinic ZrO₂(-111), with 4.5 bridging OH per nm²", "note": "2p3/2 of Cl, bonded to Zr of the surface; counted from free Cl2's Cl bonded to Cl; its sort is unchecked against measurements", "r²SCAN": -5.32, "HSE06": -5.31, "PBEsol": -5.22}, {"member": "hydroxylated hexagonal La₂O₃(0001), with 10.0 OH per nm²", "note": "2p3/2 of Cl, bonded to 3 La of the surface; counted from free Cl2's Cl bonded to Cl; its own record has a doubt; its sort is unchecked against measurements. Its energy was slow to settle, as La₂O₃'s is without a hole too.", "r²SCAN": -5.85, "HSE06": -5.82, "PBEsol": -5.83}], "agreement": {"margin": 0.1, "all methods": {"on_each_member's_sign": {"agree": 3, "disagree": 0}, "on_each_pair's_order": {"agree": 3, "disagree": 0}}, "HSE06 against r²SCAN": {"on_each_member's_sign": {"agree": 3, "disagree": 0}, "on_each_pair's_order": {"agree": 3, "disagree": 0}, "mean_difference": 0.0, "mean_absolute_difference_as_percent_of_the_mean_size": 0.5, "mean_absolute_difference_in_changes_between_members_as_percent_of_their_mean_size": 6.1}, "PBEsol against r²SCAN": {"on_each_member's_sign": {"agree": 3, "disagree": 0}, "on_each_pair's_order": {"agree": 3, "disagree": 0}, "mean_difference": 0.0767, "mean_absolute_difference_as_percent_of_the_mean_size": 1.3, "mean_absolute_difference_in_changes_between_members_as_percent_of_their_mean_size": 7.8}}}, {"quantity": "shift from the substrate's own line, of a surface atom that the species has changed, in eV", "methods_and_checks": ["Plane-wave PAW DFT in VASP 6.6.1, as the difference of total energies with and without a core hole, corrected on a surface for the hole's periodic images. Each functional takes the same structure, which r²SCAN+rVV10 in our DFT code relaxed, mostly from a learned potential's proposal. Each element's binding energies are tied to one measured line, so the functionals' agreement on their size shows little, and it's their changes between members that test them. The runs have a frozen core, and on our test molecules r²SCAN's 2p shifts of Al, Si, P and S were on average 6 to 7% larger than all-electron PySCF's, by up to 0.6 eV, and some metals' were off by as large a share or more. A small shift whose initial- and final-state parts nearly cancel can be off by a larger one. A member with unlike atoms of an element gives the sort that its note names. Unless the quantity names an element, that atom can be of another element from one member to the next, as the one that binds comes first. Outside metals each face has its own zero, its vacuum level, so a change of binding energy between faces includes that of their potentials, and spectra wouldn't show it as it stands. Members can differ in their site and coverage, and their own records have the known errors."], "members": [{"member": "hydroxylated wurtzite ZnO(0001), with 5.6 bridging OH per nm²", "note": "2p3/2 of surface Zn bonded to 4 O, and to Cl of the species; its own record has a doubt; its sort is unchecked against measurements. Its polar slab has a field that, by a PBEsol test of one ending, lowers the top's lines against the substrate's own by roughly 0.2 eV, which can be most of a shift.", "r²SCAN": 0.21, "HSE06": 0.23, "PBEsol": 0.15}, {"member": "hydroxylated monoclinic ZrO₂(-111), with 4.5 bridging OH per nm²", "note": "3d5/2 of surface Zr bonded to 6 O, and to Cl of the species; the mean of 1 at -0.30 and 1 at 0.05 in r²SCAN; its sort is unchecked against measurements", "r²SCAN": -0.12, "HSE06": -0.12, "PBEsol": -0.11}, {"member": "hydroxylated hexagonal La₂O₃(0001), with 10.0 OH per nm²", "note": "1s of surface O bonded to 2 H and 2 La; its own record has a doubt; its sort is unchecked against measurements. Its energy was slow to settle, as La₂O₃'s is without a hole too.", "r²SCAN": 4.88, "HSE06": 4.97, "PBEsol": 4.48}], "agreement": {"margin": 0.1, "all methods": {"on_each_member's_sign": {"agree": 3, "disagree": 0}, "on_each_pair's_order": {"agree": 3, "disagree": 0}}, "HSE06 against r²SCAN": {"on_each_member's_sign": {"agree": 3, "disagree": 0}, "on_each_pair's_order": {"agree": 3, "disagree": 0}, "mean_difference": 0.0367, "mean_absolute_difference_as_percent_of_the_mean_size": 2.1, "mean_absolute_difference_in_changes_between_members_as_percent_of_their_mean_size": 1.8}, "PBEsol against r²SCAN": {"on_each_member's_sign": {"agree": 3, "disagree": 0}, "on_each_pair's_order": {"agree": 3, "disagree": 0}, "mean_difference": -0.15, "mean_absolute_difference_as_percent_of_the_mean_size": 9.0, "mean_absolute_difference_in_changes_between_members_as_percent_of_their_mean_size": 8.2}}}]}